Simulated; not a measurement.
{"conductor": "TaN (WC type)", "boundary": "(31-41) twin boundary", "disorientation_deg": 39, "series": ["The resistance of grain boundaries in TaN (WC type): twins by 180° about the boundary's normal", "The resistance of the (31-41) twin boundary in WC type conductors"], "method": "Landauer transmission at zero bias between two semi-infinite perfect crystals, from plane-wave PAW DFT in our DFT code, in r²SCAN, PBEsol and LAK (the meta-GGA of Lebeda, Aschebrock and Kümmel), all on one structure. The junction's potential comes from a slab of 196 atoms, with about 25 Å or more of each crystal, k-points that span 57 Å or more, Fermi–Dirac occupations at 300 K and no search for lower electronic states. Each crystal's potential comes from a bulk run of its own. The plane waves fade out smoothly around 510 eV in r²SCAN, 480 eV in PBEsol and 570 eV in LAK. The conductance per area, G, is averaged over the electrons' energies at 300 K, with the atoms at rest, and is summed over 1,046 inequivalent k-points in r²SCAN, which the program refined. With G₁ and G₂ the perfect crystals' ballistic conductances, the specific resistance is 1/G − (1/G₁ + 1/G₂)/2, a formula that takes the arriving electrons' directions to be randomised. 1 fΩ m² is 10⁻¹⁵ Ω m². In r²SCAN, PBEsol and LAK we left out the program's second self-consistent run, at 300 K and on refined k-points.", "structure_found_by": "The clean boundary is flat, ordered and at 0 K. 2,032 trials on interatomic potentials, ranked by the learned potential PET-MAD, proposed its forms, at the crystal's own composition. r²SCAN relaxed the best in a periodic bicrystal, whose boundaries are about 13 Å apart, and this is the lowest that ended soundly, or the simplest that ties with it. It was then set between two perfect crystals at r²SCAN's lattice, which were held at the offset of that bicrystal's grains, and r²SCAN relaxed the 18 Å between them again, in a slab with about 7 Å or more of each.", "tests": "On 15 ordered grain boundaries in 11 conductors, 25 Å of each crystal in the slab changed the resistance by at most 0.5%. Relaxing a region about 10 Å thicker around each of those boundaries changed its resistance by at most 2%. As a second code, SIESTA with TBtrans repeated 200 of our smaller ordered boundaries in PBEsol, on the same structures and by the same formula. Of those, 95 had a guest, and 183 were drawn at random. It gave no result on 2 more. Our DFT code's whole resistance differed from SIESTA's by a median 1.3%, and by at most 20%.", "lab_check": "We found no usable measurement of the resistance of a boundary or fault in such a compound. On elemental metals' clean boundaries this method missed its lab check, as in earlier studies, since real polycrystals resisted up to several times as much.", "doubts": ["Some of these results are doubtful; see the notes after them."], "results": {"r²SCAN": {"specific_resistance_fOhm_m2": 48.9, "conductance_per_fOhm_m2": 0.01282, "perfect_crystal's_ballistic_conductance_per_fOhm_m2": 0.0343, "percent_of_channels_reflected": 62.6, "program's_estimate_of_the_k_sum's_error_in_the_conductance_percent": 0.8}, "PBEsol": {"specific_resistance_fOhm_m2": 40.6, "conductance_per_fOhm_m2": 0.0159, "perfect_crystal's_ballistic_conductance_per_fOhm_m2": 0.0448, "percent_of_channels_reflected": 64.5, "program's_estimate_of_the_k_sum's_error_in_the_conductance_percent": 0.9}, "LAK": {"specific_resistance_fOhm_m2": 47.6, "conductance_per_fOhm_m2": 0.01207, "perfect_crystal's_ballistic_conductance_per_fOhm_m2": 0.0284, "percent_of_channels_reflected": 57.4, "program's_estimate_of_the_k_sum's_error_in_the_conductance_percent": 1.0}, "PBEsol+SOC": {"no_result": "It ran out of memory."}}, "range_across_methods_as_percent_of_their_mean": 18.2, "resistivity_that_one_such_boundary_across_a_line_every_10_nm_would_add_uOhm_cm": {"r²SCAN": 489, "PBEsol": 406, "LAK": 476}, "copper_calculated_likewise": {"boundary": "Σ5 (210)[001] symmetric tilt boundary", "specific_resistance_fOhm_m2": {"r²SCAN": 0.142, "PBEsol": 0.14, "LAK": 0.146}, "this_boundary's_over_that": {"r²SCAN": 340, "PBEsol": 290, "LAK": 330}}, "the_boundary": {"about": "In r²SCAN, for the clean boundary in the periodic bicrystal. A bond joins unlike atoms within 2.78 Å. An atom is disturbed if its neighbours lie, as a root mean square, over a tenth of the shortest bond from their places in either grain.", "lattice_constants_A": [2.937, 2.937, 2.885], "energy_J_m2": 3.189, "excess_volume_A3_per_A2": 0.61, "repeat's_area_A2": 31.4, "the_boundary's_plane_is": "no mirror or glide plane", "disturbed_atoms_per_nm2": 50.9, "net_bonds_missing_per_nm2": 19.1, "shortest_distances_A": {"bicrystal": {"N–N": 2.74, "N–Ta": 2.05, "Ta–Ta": 2.66}, "bulk": {"N–N": 2.88, "N–Ta": 2.23, "Ta–Ta": 2.88}}}, "its_electrons": {"method": "r²SCAN", "percent_reflected_at_0.15_eV_below_the_Fermi_level_at_it_and_0.15_eV_above": [51, 63, 83], "least_and_most_Bader_charge_e": {"between_the_crystals": {"N": [-1.75, -1.6], "Ta": [1.44, 2.0]}, "in_the_lower_crystal": {"N": -1.66, "Ta": 1.66}}}, "structure": {"repeat_in_the_plane_A": [[4.1164, 0.0, 0.0], [-0.901, 7.6384, 0.0]], "lower_crystal": {"fills_the_heights_below_A": 4.012, "vectors_A": [[4.1164, 0.0, 0.0], [-0.901, 7.6384, 0.0], [-2.0216, 1.9405, 0.6851]], "atoms_A": [["Ta", 3.498, 0.393, 6.467], ["N", 2.488, 0.799, 8.408]]}, "atoms_between_A": [["N", 0.466, 4.434, 4.3], ["Ta", 0.43, 2.211, 4.41], ["N", 2.561, 6.372, 4.987], ["Ta", 2.525, 4.151, 5.097], ["N", 1.44, 0.671, 5.668], ["Ta", 0.503, 6.088, 5.788], ["N", 3.534, 2.616, 6.349], ["Ta", 3.497, 0.388, 6.468], ["N", 1.518, 4.561, 7.047], ["Ta", 1.475, 2.335, 7.141], ["N", -0.503, 6.49, 7.741], ["Ta", 3.575, 4.282, 7.843], ["N", 2.485, 0.785, 8.393], ["Ta", 1.558, 6.194, 8.569], ["N", 0.462, 2.75, 9.069], ["Ta", 0.419, 0.512, 9.178], ["N", 2.585, 4.679, 9.822], ["Ta", 2.522, 2.469, 9.85], ["N", 0.566, 6.553, 10.531], ["Ta", 0.505, 4.357, 10.621], ["N", 3.481, 0.949, 11.097], ["Ta", 2.646, 6.329, 11.416], ["N", 1.491, 2.802, 11.768], ["Ta", 1.442, 0.698, 11.789], ["Ta", 3.481, 2.633, 12.608], ["N", -0.386, 7.073, 13.175], ["N", 1.741, 5.332, 13.878], ["Ta", 1.701, 7.463, 14.023], ["Ta", -0.326, 5.511, 14.509], ["N", -0.346, 3.344, 14.529], ["Ta", 1.721, 3.598, 15.256], ["N", 1.76, 1.367, 15.307], ["N", 2.838, 7.09, 15.891], ["Ta", 3.788, 1.678, 15.963], ["N", 0.726, 5.122, 16.527], ["Ta", 0.766, 7.368, 16.688], ["N", 2.748, 3.203, 17.215], ["Ta", 2.785, 5.418, 17.33], ["N", 0.653, 1.264, 17.932], ["Ta", 0.694, 3.485, 18.017], ["N", 1.78, 6.956, 18.614], ["Ta", 2.715, 1.549, 18.723], ["N", -0.319, 5.019, 19.285], ["Ta", -0.284, 7.242, 19.407], ["N", 1.704, 3.083, 19.975], ["Ta", 1.74, 5.302, 20.087], ["N", 3.724, 1.142, 20.665], ["Ta", -0.354, 3.365, 20.773], ["N", 0.729, 6.838, 21.35], ["Ta", 1.666, 1.425, 21.462], ["N", 2.75, 4.9, 22.034], ["Ta", 2.787, 7.123, 22.147]], "upper_crystal": {"fills_the_heights_above_A": 22.434, "vectors_A": [[-4.1164, 0.0, 0.0], [0.901, -7.6384, 0.0], [2.0216, -1.9405, 0.6851]], "atoms_A": [["Ta", -0.283, 7.245, 19.408], ["N", 0.728, 6.84, 21.349]]}}, "notes_on_the_results": {"doubts": ["In r²SCAN, PBEsol and LAK: a crystal has few channels. "]}, "run_times": ["r²SCAN relaxation between two leads, in our DFT code (92 atoms): 22 s on one H100.", "r²SCAN transmission in our DFT code (196 atoms): 315 s on one H100.", "PBEsol transmission in our DFT code (196 atoms): 310 s on one H100.", "LAK transmission in our DFT code (196 atoms): 313 s on one H100.", "transmission in our DFT code, with no result as it ran out of memory, 3 runs: 45 to 53 s each on one H100.", "PBEsol+SOC transmission in our DFT code, in which at least one calculation stopped for want of memory, 3 runs: 3 to 7 s each on 32 vCPUs (AMD EPYC)."]}